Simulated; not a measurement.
{"formula": "Rb2HgO2", "space_group": "I4/mmm", "property": "Seebeck coefficient against doping and temperature", "of": {"carriers": "holes"}, "method": {"name": "Boltzmann equation at a constant relaxation time, on HSE06's bands with spin–orbit coupling, as our own script fitted them to its levels and r²SCAN's", "program": "The DFT code and BoltzTraP2 26.3.1", "known_error": "In our only tests with gaps over 1 eV in r²SCAN, on three oxides and TiCoSb, whose gaps reach 2.2 eV, it fell short of all 14 measured coefficients, typically by a third."}, "notes": ["BoltzTraP2 interpolated the bands from 205 k-points that symmetry leaves distinct, and misses further points near the edges by about 1 meV.", "Each mass is that of one parabolic band with as many holes and the same conductivity or Seebeck coefficient.", "The values without an axis are for grains of all orientations side by side.", "While one sign of carrier conducts, the coefficient depends on how the relaxation time changes with energy, and not on its length. The second set of values has scattering in proportion to the density of states, which in doped crystals missed measurements by more, nearly always falling short, and sometimes had the wrong sign.", "Doping only moves the Fermi level in the static crystal's bands, which is crude at 10²¹ per cm³. Phonon drag and polarons are left out, and whether the crystal can be so doped or so heated isn't calculated.", "The remaining notes are on the crystal's structure and ground state.", "The gap in r²SCAN is typically 20 to 30% too narrow, by our tests."], "caution": "Some of these results are doubtful; see the notes after them.", "values": {"net_doping_per_cm3": [1e+18, 1e+19, 1e+20, 1e+21], "seebeck_coefficient_microvolt_per_K": {"300 K": [679, 482, 294, 159], "600 K": [815, 617, 420, 234], "900 K": [857, 659, 461, 264]}, "seebeck_coefficient_with_scattering_by_density_of_states_microvolt_per_K": {"300 K": [564, 367, 180, 47], "600 K": [705, 507, 312, 144], "900 K": [787, 589, 392, 208]}, "seebeck_coefficient_by_axis_microvolt_per_K": {"a": {"300 K": [684, 487, 300, 165], "600 K": [823, 625, 428, 240], "900 K": [863, 665, 467, 270]}, "c": {"300 K": [656, 459, 269, 127], "600 K": [768, 569, 372, 184], "900 K": [806, 608, 410, 212]}}, "conductivity_over_relaxation_time_1e18_per_ohm_m_s": {"300 K": [0.0081, 0.081, 0.78, 6.7], "600 K": [0.006, 0.06, 0.6, 5.6], "900 K": [0.0049, 0.049, 0.49, 4.7]}, "conductivity_over_relaxation_time_by_axis_1e18_per_ohm_m_s": {"a": {"300 K": [0.01, 0.099, 0.97, 8.5], "600 K": [0.0078, 0.078, 0.78, 7.4], "900 K": [0.0066, 0.066, 0.66, 6.4]}, "c": {"300 K": [0.0044, 0.044, 0.42, 3.1], "600 K": [0.0024, 0.024, 0.24, 2.1], "900 K": [0.0016, 0.016, 0.16, 1.4]}}, "fermi_level_below_the_valence_band_top_eV": {"300 K": [-0.13, -0.07, -0.01, 0.08], "600 K": [-0.34, -0.22, -0.1, 0.03], "900 K": [-0.58, -0.4, -0.22, -0.04]}, "conductivity_mass_in_electron_masses": {"300 K": [3.5, 3.5, 3.6, 4.2], "600 K": [4.7, 4.7, 4.7, 5.0], "900 K": [5.7, 5.7, 5.7, 5.9]}, "seebeck_mass_in_electron_masses": {"300 K": [4.2, 4.2, 4.5, 6.7], "600 K": [6.0, 6.1, 6.1, 6.4], "900 K": [5.6, 5.6, 5.6, 5.5]}, "highest_power_factor_over_relaxation_time_1e10_W_per_m_K2_s": {"300 K": 17, "600 K": 31, "900 K": 33}, "doping_at_that_power_factor_per_cm3": {"300 K": 1e+21, "600 K": 1e+21, "900 K": 1e+21}, "seebeck_coefficient_at_that_power_factor_microvolt_per_K": {"300 K": 159, "600 K": 234, "900 K": 264}, "gap_of_these_bands_eV": 3.45}, "structure": {"cell": {"a": 4.135, "c": 14.246}, "sites": [["Rb", "4e", 0, 0, 0.3328], ["Hg", "2a", 0, 0, 0], ["O", "4e", 0, 0, 0.1381]], "relaxed_in": "r²SCAN", "starting_structure": "a measured one from the Crystallography Open Database"}, "ground_state": {"method": "r²SCAN", "program": "dft", "energy_above_hull_meV_per_atom": 0, "magnetic_order": "none"}, "notes_on_the_results": {"notes": ["The bands are r²SCAN's, corrected by a fit to HSE06's own levels at 53 k-points. Near the edges the fit misses a point that is left out of it by about 2 meV, on average.", "The bands have a gap of 3.45 eV, against a gap of 2.51 eV in r²SCAN with spin–orbit coupling.", "Within 0.3 eV of their top, the valence bands have maxima at Γ (one valley), at Γ (one valley, 0.11 eV lower) and at the zone-boundary point k = (0.5, 0.5, 0.5) (2 valleys, 0.19 eV lower). Here k is in the reciprocal axes of the conventional cell. Valleys with a barrier of under 15 meV between them count as one.", "The highest power factor is sought among the dopings of 10¹⁷ to 10²¹ per cm³ that give the coefficient the carriers' own sign, and leave the Fermi level within 0.5 eV of the gap. At 300, 600 and 900 K it is still rising at one of those limits."]}, "run_times": {"this_property": ["r²SCAN+SOC single point with band energies, 5 runs (5 atoms, 72 k-points): from 6 s (bands at 18 k-points) to 12 s (bands at 37 k-points) on 4 vCPUs, summing to 47 s.", "r²SCAN+SOC single point with band energies (5 atoms, 72 k-points, bands at 137 k-points): 18 s on 16 vCPUs (Intel Xeon).", "Gaussian-process model of a hybrid's correction to the bands, 3 runs: 1 s each on 4 vCPUs (AMD EPYC), summing to 3 s.", "HSE06+SOC single point with band energies, 2 runs (5 atoms, 75 k-points, light settings): 34 s (bands at 23 k-points) and 59 s (bands at 18 k-points) on 16 vCPUs.", "BoltzTraP2, band interpolation and Boltzmann transport (5 atoms, 6 bands, 205 irreducible k-points): 5 s on 4 vCPUs (AMD EPYC).", "BoltzTraP2, band interpolation and search for valleys (5 atoms, 6 bands, 205 irreducible k-points): 3 s on 4 vCPUs (AMD EPYC).", "Together these used 33 vCPU-minutes."]}}